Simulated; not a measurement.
{"formula": "La2YCo", "space_group": "Pnma", "property": "a calculation that gave no result", "of": {"calculation": "a calculation of field gradients", "settings": {"element": "Co", "spin_orbit": false}}, "method": {"name": "a calculation of field gradients, for the crystal as relaxed in r²SCAN", "program": "dft"}, "notes": ["The remaining notes are on the crystal's structure and ground state.", "r²SCAN puts the magnetic metals Cr, Fe and Co too low in energy beside many of their compounds, so one that has been made can seem unstable, most of all where that element is among its competing phases.", "r²SCAN can give a metal moments that are too large, or that the real one lacks, and can choose the wrong order."], "caution": "The crystal's structure or ground state is in some doubt; see the notes after the results.", "structure": {"cell": {"a": 7.169, "b": 10.189, "c": 6.334}, "sites": [["La", "8d", 0.1687, 0.0738, 0.1792], ["Y", "4c", 0.0427, 0.25, 0.6621], ["Co", "4c", 0.3766, 0.25, 0.4387]], "relaxed_in": "r²SCAN", "starting_structure": "a calculated one from the Alexandria database"}, "ground_state": {"method": "r²SCAN", "program": "dft", "energy_above_hull_meV_per_atom": 68, "magnetic_order": "antiferromagnetic", "kind_of_order_is_decided_in_this_method": false}, "notes_on_the_results": {"notes": ["The electrons settled in another state when they were calculated again.", "The remaining notes are on the crystal's structure and ground state.", "The magnetic order is undecided, since the lowest states are too close to rank with confidence."]}, "run_times": {"this_calculation": ["r²SCAN single point with electric field gradients, 3 runs (16 atoms, 400 k-points, spin-polarised): 6.2 to 9.2 min each on 16 vCPUs, summing to 23 min."]}}